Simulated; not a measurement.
{"formula": "PbMn(PO4)2", "space_group": "C2/m", "property": "refractive index and optical absorption", "method": {"name": "r²SCAN+U by independent particles, moved to HSE06's gap, without excitons, local fields, phonons or spin–orbit coupling", "program": "dft", "known_error": "We have no test on magnets, and in our tests on 54 other crystals with direct gaps over 1.2 eV, it missed the refractive index measured below the gap by 3% on average."}, "notes": ["In a magnet one shift for all transitions is crude, and those within an ion's own shell, which colour many such crystals, are missing. If p, d or f levels of Pb form a band edge, spin–orbit coupling mixes them, which can brighten a weak or forbidden transition, though not one that parity forbids, and can shrink the spread between polarisations.", "The onsets share the error of HSE06's gap. In our tests on 44 magnetic insulators of 3d metals, HSE06 missed the measured gap, mostly an edge of absorption, by 0.7 eV on average, and was usually too wide.", "The remaining notes are on the crystal's structure and ground state.", "In our tests on oxides, the gap in r²SCAN with a U missed measured ones by 0.5 eV on average, and was about as often too wide as too narrow.", "r²SCAN+U can choose the wrong magnetic order, or give one to a crystal that really has none."], "values": {"refractive_index_at_long_wavelengths": 2.03, "electronic_permittivity": 4.11, "refractive_index_at_589_nm": 2.12, "refractive_index_at_589_nm_by_polarisation": {"at 33° from a": 2.06, "along b": 2.11, "at 29° from c": 2.2}, "birefringence_at_long_wavelengths": 0.097, "birefringence_at_589_nm": 0.139, "abbe_number": 13, "onset_of_direct_absorption_at_1_per_μm_eV": 3.32, "onset_above_band_gap_eV": 0.1, "onset_of_direct_absorption_at_10_per_μm_eV": 3.42, "direct_absorption_at_589_nm_per_μm": 0, "efficiency_of_an_ideal_solar_cell_0.5_μm_thick_by_direct_absorption_percent": 2.2}, "structure": {"cell": {"a": 7.904, "b": 5.127, "c": 7.376, "beta": 93.91}, "sites": [["Pb", "2a", 0, 0, 0], ["Mn", "2c", 0, 0, 0.5], ["P", "4i", 0.3672, 0, 0.7048], ["O", "4i", 0.2324, 0, 0.547], ["O", "4i", 0.309, 0, 0.8957], ["O", "8j", 0.0186, 0.2541, 0.3143]], "relaxed_in": "r²SCAN+U (U = 1.7 eV on Mn)", "starting_structure": "a calculated one, made by putting other elements into a structure from the Materials Project or the Crystallography Open Database and relaxing it with the learned potential PET-OMat"}, "ground_state": {"method": "r²SCAN+U", "program": "dft", "energy_above_hull_meV_per_atom": 0, "magnetic_order": "antiferromagnetic"}, "notes_on_the_results": {"notes": ["Every transition is moved up by 1.08 eV, which makes the least direct gap 3.22 eV, as in HSE06. That is also its band gap.", "The transition across r²SCAN+U's least direct gap is forbidden or nearly so: its Kane energy 2|p|²/m is under 0.01 eV. The first transition at that point whose mean Kane energy is 1 eV or more lies 2.00 eV higher.", "Some polarisation reaches 1 per μm at 3.30 eV, and at 3.58 eV all of them do, a spread of 0.28 eV. The first polarisation lies at 35° from c and the last at 41° from a, 88° apart.", "Up to 10 eV, the mean ε₂, smoothed by 0.1 eV, has 5 peaks, of which the lowest in energy and the most prominent are 2.9 at 3.7 eV, 3.7 at 4.6 eV, 4.3 at 5.3 eV and 4.2 at 8.7 eV."]}, "run_times": {"this_property": ["HSE06 single point with band energies (24 atoms, 45 k-points, bands at 9 k-points, spin-polarised): 2.0 min on 16 vCPUs (Intel Xeon).", "r²SCAN+U single point with independent-particle optics (24 atoms, 144 k-points, 72-point k-mesh for the optics, 164 bands, k·p interpolation between the k-points, spin-polarised): 2.3 min on 16 vCPUs (Intel Xeon).", "r²SCAN+U single point with independent-particle optics (24 atoms, 144 k-points, 1 k-point for the optics, 44 empty bands, spin-polarised): 23 s on 16 vCPUs (AMD EPYC).", "Together these used 74 vCPU-minutes."]}}